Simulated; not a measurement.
{"formula": "In3(PO4)2", "space_group": "I-43d", "property": "electronic permittivity and Born charges", "method": {"name": "HSE06 perturbation theory, with the ions held, on the structure from r²SCAN", "program": "dft", "known_error": "In our tests of HSE06 on 19 crystals without moments, the electronic permittivity was typically 2% from the measured one, and at worst 35% too low."}, "notes": ["The indices and the reflectance, at normal incidence, hold well below the gap and above the vibrations, and the polarisability is by Clausius and Mossotti's relation.", "Tensors have x along a and y in the plane of a and b, and a Born tensor is that of the atom at its site's listed position, with a row for each direction of the field. An element's sites are numbered in the structure's order.", "The structure's stability wasn't tested in HSE06.", "The remaining notes are on the crystal's structure and ground state.", "The gap in r²SCAN is typically 20 to 30% too narrow, by our tests."], "values": {"electronic_permittivity": 3.58, "refractive_index": 1.89, "principal_refractive_indices": [1.892, 1.892, 1.892], "birefringence": 0.0, "reflectance_below_the_gap": 0.095, "electronic_polarisability_Å3_per_formula_unit": 19.2, "electronic_permittivity_tensor": [[3.58, 0, 0], [0, 3.58, 0], [0, 0, 3.58]], "born_charges_e": [{"site": "In", "mean": 2.94, "tensor": [[2.92, 0, 0], [0, 3.28, -0.23], [0, 0.19, 2.62]]}, {"site": "P", "mean": 3.73, "tensor": [[3.73, -0.11, -0.09], [-0.09, 3.73, -0.11], [-0.11, -0.09, 3.73]]}, {"site": "O1", "mean": -2.29, "tensor": [[-2.29, -0.14, -0.31], [-0.31, -2.29, -0.14], [-0.14, -0.31, -2.29]]}, {"site": "O2", "mean": -1.95, "tensor": [[-1.82, 0.44, -0.2], [0.38, -1.82, 0.92], [-0.22, 0.93, -2.21]]}]}, "structure": {"cell": {"a": 11.165}, "sites": [["In", "24d", 0.2558, 0, 0.25], ["P", "16c", 0.0452, 0.0452, 0.0452], ["O", "16c", 0.214, 0.214, 0.214], ["O", "48e", 0.0376, 0.3812, 0.1263]], "relaxed_in": "r²SCAN", "starting_structure": "a measured one from the Crystallography Open Database"}, "ground_state": {"method": "r²SCAN", "program": "dft", "energy_above_hull_meV_per_atom": 0, "magnetic_order": "none"}, "run_times": {"this_property": ["HSE06 single point (52 atoms, 2×2×2 k-mesh): 50 s on 16 vCPUs (AMD EPYC).", "HSE06 DFPT permittivity and Born charges with their ground state (52 atoms, 2×2×2 k-mesh): 5.5 min on 32 vCPUs (AMD EPYC).", "Together these used 3.2 vCPU-hours."]}}